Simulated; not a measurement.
{"formula": "Ni2PdSe4", "space_group": "Fd-3m", "property": "orbital make-up of the electronic states", "method": {"name": "r²SCAN, with Löwdin's projections of the states", "program": "our DFT code", "known_error": "In our tests on 61 crystals, our DFT code and VASP agreed within 0.05 eV on a centre and 1 point on a share nine times in ten, but another choice of orbitals often changes a share by 10 to 60% of itself, and typically moves a centre by 0.1 eV, or by 0.3 for an early metal's d and 0.7 for a metal's p."}, "notes": ["Our DFT code projects the states on free atoms' orbitals, made orthogonal by Löwdin's method, and our own script averages over energy, so counts and shares are approximate.", "A shell's centre is the mean energy of the middle 80% of its filled states, over all its element's atoms, and its marks are the means around their 10% and 90% points. Its count includes its share of the bonds, so a formally empty shell has one too.", "Energies are from the Fermi level, and states are counted down to −12 eV, or −17 for Se 4p. A shell may have gaps between its marks, so its centre is a mean and needn't be a level. Weight in a distant band can pull a mark far out, and the centre too.", "Densities of states are of both spins, and are converged to about 5%, except beside narrow peaks and in dips. Those at the Fermi level are averaged over about 0.1 eV, so beside a steep edge they take in its tail.", "The rest of the states lies in shells that aren't named, such as most elements' outer s, or in no orbital, as between the atoms. Most metals' empty p shells aren't projected on, so their neighbours' counts and shares take in part of that weight.", "These states are calculated without spin–orbit coupling, which would split Se 4p."], "caution": "The crystal's structure or ground state is in some doubt; see the notes after the results.", "structure": {"origin_choice": 2, "cell": {"a": 10.153}, "sites": [["Ni", "16c", 0, 0, 0], ["Pd", "8b", 0.375, 0.375, 0.375], ["Se", "32e", 0.2361, 0.2361, 0.2361]], "relaxed_in": "r²SCAN", "starting_structure": "a calculated one from the Alexandria database"}, "values": {"filled_shells": {"Ni 3d": {"electrons_per_atom": 8.6, "centre_eV": -2.76, "lower_mark_eV": -4.6, "upper_mark_eV": -1.5}, "Pd 4d": {"electrons_per_atom": 9.1, "centre_eV": -3.09, "lower_mark_eV": -5.2, "upper_mark_eV": -1.3}, "Se 4p": {"electrons_per_atom": 4.4, "centre_eV": -4.15, "lower_mark_eV": -6.4, "upper_mark_eV": -1.2}}, "states_at_the_fermi_level_per_eV_per_atom": 0.45, "mean_states_per_eV_per_atom_in_ranges_from_the_fermi_level": {"−1.5 to 0 eV": 0.48, "−0.3 to 0 eV": 0.4, "0 to 0.3 eV": 0.59, "0 to 1.5 eV": 0.73}, "shares_at_the_fermi_level_percent": {"Se 4p": 51, "Ni 3d": 29, "Pd 4d": 13, "the rest": 7}, "states_at_the_fermi_level_per_eV_per_atom_of_its_element": {"Ni 3d": 0.45, "Pd 4d": 0.4, "Se 4p": 0.4}}, "ground_state": {"method": "r²SCAN", "program": "our DFT code", "energy_above_hull_meV_per_atom": 13, "magnetic_order": "ferromagnetic"}, "notes_on_the_results": {"notes": ["Within 1.5 eV of the Fermi level the density of states, per eV and atom and averaged over about 0.1 eV, is highest (1.09) at the lower end of that range. Within 1.5 eV of the Fermi level it is lowest (0.34) at −0.30 eV.", "The remaining notes are on the crystal's structure and ground state.", "DFT often gives a metal weak moments that the real one lacks, so this one's may not be real."]}, "run_times": {"this_property": ["Our DFT code, r²SCAN single point with density of states, 2 runs (14 atoms, 11×11×11 k-mesh for the density of states, spin-polarised): 50 s (6×6×6 k-mesh) and 1.9 min (9×9×9 k-mesh) on 16 vCPUs (Intel Xeon)."]}}